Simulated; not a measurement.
{"series": "Joins of Cu(111) and Ru(0001)", "what_changes": "the share of the two first planes' atoms that have changed places", "about": "These values are gathered from the members' own records, and the series may have further members that aren't given here. A pair of members is compared in the methods that have both. The methods disagree on it if two put it in opposite orders, each by more than any stated margin, and it's otherwise too close to tell if one is within that margin. Signs are counted likewise. A percentage is null where the mean size is within the margin. Agreement between methods doesn't show that they're right.", "quantities": [{"quantity": "the specific resistance at 300 K, in fΩ m²", "methods_and_checks": ["Landauer transmission at zero bias between perfect leads, by plane-wave DFT, with every method on one structure. The value is 1/G − (1/G₁ + 1/G₂)/2, where G₁ and G₂ are the ballistic conductances of the two leads alone. This method missed its lab check. On sharp joins of 27 pairs of elemental metals, the main method differed from the resistances measured in cold, mostly sputtered multilayers by a factor of 1.8 on average, with 16 too high, and several off by over threefold. A magnet counted by a quarter of the sum of its two spins' resistances. Without the 4 pairs that mix most in those samples the mean factor was 1.6. Where two pairs' measurements differ by over 75%, it ordered them rightly 83% of the time. Through a layer of h-BN it was many orders of magnitude under the one measurement, whose transferred sheet may not have been in clean contact. We found no usable measurement for a conducting liner, a residue or a compound's join."], "members": [{"member": "none", "note": "13:12 cells of Cu:Ru, with their closest rows 16° apart and strains of up to 1.4%.", "r²SCAN": 1.05, "PBEsol": 1.06, "LAK": 1.04}, {"member": "about 25%", "note": "13:12 cells of Cu:Ru, with their closest rows 16° apart and strains of up to 1.4%. Other samples, in r²SCAN: 0.963 (0.07 J/m² higher) and 0.938 (0.07 J/m² higher, and with moments of up to 0.4 μB).", "r²SCAN": 0.808, "PBEsol": 0.808, "LAK": 0.813}, {"member": "about 50%", "note": "13:12 cells of Cu:Ru, with their closest rows 16° apart and strains of up to 1.4%. Other samples, in r²SCAN: 1.13 (0.10 J/m² higher) and 1.05 (0.14 J/m² higher, and with moments of up to 0.8 μB).", "r²SCAN": 0.982, "PBEsol": 0.975, "LAK": 0.997}], "agreement": {"margin": 0.02, "all methods": {"on_each_member's_sign": {"agree": 3, "disagree": 0}, "on_each_pair's_order": {"agree": 3, "disagree": 0}}, "PBEsol against r²SCAN": {"on_each_member's_sign": {"agree": 3, "disagree": 0}, "on_each_pair's_order": {"agree": 3, "disagree": 0}, "mean_difference": 0.001, "mean_absolute_difference_as_percent_of_the_mean_size": 0.6, "mean_absolute_difference_in_changes_between_members_as_percent_of_their_mean_size": 7.0}, "LAK against r²SCAN": {"on_each_member's_sign": {"agree": 3, "disagree": 0}, "on_each_pair's_order": {"agree": 3, "disagree": 0}, "mean_difference": 0.00333, "mean_absolute_difference_as_percent_of_the_mean_size": 1.1, "mean_absolute_difference_in_changes_between_members_as_percent_of_their_mean_size": 10.3}}}, {"quantity": "the work of adhesion (the least, where several interfaces were parted), in J/m²", "methods_and_checks": ["Plane-wave DFT, at 0 K, with the other methods as single points. Works of adhesion missed our lab check, on 12 similar pairs, nearly all with Cu. Clean cells at 0 K differed from the measurements, most of which were made hot, by 99% of their size on average (10 too high)."], "members": [{"member": "none", "note": "13:12 cells of Cu:Ru, with their closest rows 16° apart and strains of up to 1.4%.", "r²SCAN": 3.33, "PBEsol": 3.56, "RPBE": 2.57}, {"member": "about 25%", "note": "13:12 cells of Cu:Ru, with their closest rows 16° apart and strains of up to 1.4%.", "r²SCAN": 2.92, "PBEsol": 3.12, "RPBE": 2.17}, {"member": "about 50%", "note": "13:12 cells of Cu:Ru, with their closest rows 16° apart and strains of up to 1.4%.", "r²SCAN": 2.51, "PBEsol": 2.67, "RPBE": 1.78}], "agreement": {"margin": 0.05, "all methods": {"on_each_member's_sign": {"agree": 3, "disagree": 0}, "on_each_pair's_order": {"agree": 3, "disagree": 0}}, "PBEsol against r²SCAN": {"on_each_member's_sign": {"agree": 3, "disagree": 0}, "on_each_pair's_order": {"agree": 3, "disagree": 0}, "mean_difference": 0.197, "mean_absolute_difference_as_percent_of_the_mean_size": 6.7, "mean_absolute_difference_in_changes_between_members_as_percent_of_their_mean_size": 8.5}, "RPBE against r²SCAN": {"on_each_member's_sign": {"agree": 3, "disagree": 0}, "on_each_pair's_order": {"agree": 3, "disagree": 0}, "mean_difference": -0.747, "mean_absolute_difference_as_percent_of_the_mean_size": 25.6, "mean_absolute_difference_in_changes_between_members_as_percent_of_their_mean_size": 3.7}}}]}